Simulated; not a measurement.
{"formula": "Na2Bi(AsO4)(CO3)", "space_group": "P2_1/m", "property": "band gap", "method": {"name": "HSE06, without phonons or spin–orbit coupling, but for the values that name the coupling", "program": "dft", "known_error": "In our tests on 56 compounds of Tl, Pb or Bi, HSE06 without spin–orbit coupling missed the measured gap by 0.5 eV on average, and was usually too wide."}, "notes": ["HSE06's band edges were sought on its k-mesh, at points where the ground state's bands lie at or near their edges, and where its own levels pointed to a narrower gap. So a place that symmetry doesn't fix is usually taken from those bands, and is only rough.", "The change that spin–orbit coupling makes to the gap is from HSE06 made self-consistent with it.", "In our tests on 16 gaps under 4 eV, HSE06 with the coupling was 0.2 eV narrower than measured on average, and it can be 1 eV narrower in an ionic crystal.", "Coordinates of k are in the reciprocal axes of the conventional cell."], "structure": {"cell": {"a": 5.38, "b": 7.096, "c": 9.473, "beta": 90.98}, "sites": [["Na", "4f", 0.2529, 0.0093, 0.2051], ["Bi", "2e", 0.1971, 0.25, 0.6202], ["C", "2e", 0.2478, 0.25, 0.9088], ["As", "2e", 0.7282, 0.25, 0.3934], ["O", "2e", 0.0342, 0.25, 0.8383], ["O", "2e", 0.2591, 0.25, 0.0398], ["O", "2e", 0.4236, 0.25, 0.3578], ["O", "2e", 0.4443, 0.25, 0.829], ["O", "2e", 0.7733, 0.25, 0.574], ["O", "4f", 0.1237, 0.5601, 0.6723]], "relaxed_in": "r²SCAN", "starting_structure": "a calculated one from the Materials Project"}, "values": {"band_gap_eV": 4.87, "gap_type": "indirect", "valence_top_at": "near k = (0.49, 0.46, −0.5)", "conduction_bottom_at": "zone-boundary point k = (0.5, 0, −0.5)", "least_direct_gap_eV": 4.97, "least_direct_gap_at": "near k = (0.49, 0.46, −0.5)", "band_gap_with_spin_orbit_eV": 4.28, "least_direct_gap_with_spin_orbit_eV": 4.32}, "ground_state": {"method": "r²SCAN", "program": "dft", "energy_above_hull_meV_per_atom": 15, "band_gap_eV": 4.1, "band_gap_with_spin_orbit_eV": 3.51, "magnetic_order": "none"}, "run_times": {"this_property": ["HSE06 single point with band energies, 2 runs (24 atoms): 17 s (12 k-points, bands at 4 k-points) and 30 s (18 k-points, bands at 7 k-points) on 16 vCPUs (Intel Xeon).", "HSE06+SOC single point with band energies (24 atoms, 12 k-points, bands at 4 k-points): 3.0 min on 32 vCPUs (Intel Xeon).", "Together these used 1.8 vCPU-hours."]}}